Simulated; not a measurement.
{"formula": "ZnNiMnO4", "space_group": "P4_122", "property": "piezoelectric response", "method": {"name": "r²SCAN+U (U = 2.4 eV on Ni and 1.7 eV on Mn), from the Berry phases and stresses of strained cells, the Born charges and the vibrations at Γ, at 0 K, with those charges from Berry phases, and with the electronic permittivity in HSE06, in its magnetic order", "program": "dft", "known_error": "In our tests of r²SCAN on three crystals like wurtzite, d₃₃ was 2 to 20% from the measured one, and a soft crystal's coefficients, or those whose electrons' and atoms' parts largely cancel, can be much further off; none of those tests was on a magnet."}, "notes": ["Perturbation theory here doesn't take r²SCAN with spin, so the electronic permittivity, on which k² and g rest in part, is HSE06's. In our tests HSE06's electronic permittivity was 5% below the measured one in MnO, and 7 to 25% below PBEsol+U's in four oxides.", "The coefficients are the independent ones of one domain, in Voigt's notation, with x along a and y in the plane of a and b. e is for a held strain, and d for a free crystal. Both change sign in the inverted crystal.", "The remaining notes are on the crystal's structure and ground state.", "In our tests on oxides, the gap in r²SCAN with a U missed measured ones by 0.5 eV on average, and was about as often too wide as too narrow.", "r²SCAN+U can choose the wrong magnetic order, or give one to a crystal that really has none."], "caution": "Some of these results are doubtful; see the notes after them.", "structure": {"cell": {"a": 5.874, "c": 8.223}, "sites": [["Zn", "4c", 0.2476, 0.2476, 0.375], ["Ni", "4a", 0, 0.252, 0], ["Mn", "4b", 0.5, 0.25, 0], ["O", "8d", 0.0319, 0.2674, 0.7514], ["O", "8d", 0.2658, 0.4833, 0.9819]], "relaxed_in": "r²SCAN+U (U = 2.4 eV on Ni and 1.7 eV on Mn)", "starting_structure": "a guess, made by putting other elements into another crystal's structure, and relaxing or resizing it with learned potentials"}, "values": {"largest_longitudinal_e_C_per_m2": 0.0, "largest_longitudinal_d_pC_per_N": 0.0, "largest_shear_d_pC_per_N": 0.1, "size_of_hydrostatic_d_pC_per_N": 0.0, "largest_longitudinal_g_mV_m_per_N": 0.0, "largest_thickness_coupling_k2_percent": 0.0, "largest_shear_thickness_coupling_k2_percent": 0.0, "largest_clamped_film_e31f_C_per_m2": 0.01, "largest_harvesting_figure_GPa": 0.0, "e_C_per_m2": {"e14": -0.01}, "d_pC_per_N": {"d14": -0.1}, "elastic_constants_GPa": {"C11": 305, "C12": 117, "C13": 155, "C33": 252, "C44": 92.7, "C66": 55.0}}, "ground_state": {"method": "r²SCAN+U", "program": "dft", "energy_above_hull_meV_per_atom": 0, "magnetic_order": "ferrimagnetic"}, "notes_on_the_results": {"notes": ["Its symmetry allows a shear response alone, and no longitudinal one. Of e₁₄, 0.00 comes from the electrons with the atoms held, and −0.01 from the atoms' shifts.", "A plate's most nearly longitudinal thickness vibration has a coupling k² of under 0.1%, however the plate is cut. A shear thickness vibration's k² is under 0.1% in any cut.", "In a film that its substrate holds in the plane, the transverse coefficient e₃₁,f, which is the charge on its faces for a stretch in the plane, is up to 0.01 C/m² in size, with the film's normal along (x, y, z) = (0.37, 0.93, 0.10). The harvesting figure e₃₁,f²/ε is under 0.1 GPa.", "The largest shear coefficient of any cut is 0.1 pC/N in size, with the field along any direction normal to c, and the shear in the plane normal to the field. The crystal isn't polar, so an equal pressure on all sides gives no polarisation.", "No total e here reaches 0.1 C/m², and two programs' values can differ by 0.02 C/m², so e and the figures that follow from it are rough.", "For comparison, the crystal was relaxed again and calculated wholly in PBEsol, with a U of 3.9 eV on Mn and 6.2 eV on Ni. Its volume there is the same. Its gap on the k-mesh is then 1.23 eV. That gives a largest longitudinal e of 0.00 C/m² and d of 0.0 pC/N. That relaxation, and any run in PBEsol with phonons or Berry phases, count in this record's times, but not in its values."]}, "run_times": {"this_property": ["r²SCAN+U finite-difference Γ-point phonons with their ground state (28 atoms, 64 k-points, spin-polarised): 15 min on 16 vCPUs (Intel Xeon).", "r²SCAN+U single point with Berry-phase polarisation, 26 runs (28 atoms, spin-polarised): from 17 s to 2.5 min (both of those: 100 k-points) on 16 vCPUs (Intel Xeon), summing to 30 min.", "r²SCAN+U single point with Berry-phase polarisation (28 atoms, 75 k-points, spin-polarised): 76 s on 4 vCPUs (Intel Xeon).", "HSE06 single point (28 atoms, 3×3×3 k-mesh, spin-polarised): 86 s on 16 vCPUs (Intel Xeon).", "HSE06 DFPT permittivity and Born charges with their ground state (28 atoms, 3×3×3 k-mesh, further k-points of its own for the field's response, spin-polarised): 4.0 min on 32 vCPUs (AMD EPYC).", "PBEsol+U single point, 2 runs (28 atoms, spin-polarised): 30 s (36 k-points) and 94 s (150 k-points) on 4 vCPUs (Intel Xeon).", "PBEsol+U relaxation (28 atoms, 36 k-points, spin-polarised, 5 steps): 17 s on 16 vCPUs (Intel Xeon).", "PBEsol+U single point with band energies, 4 runs (28 atoms, 150 k-points, spin-polarised): from 27 s (bands at 6 k-points) to 50 s (bands at 66 k-points) on 16 vCPUs (Intel Xeon), summing to 2.5 min.", "PBEsol+U DFPT Γ-point phonons, permittivity and Born charges with their ground state (28 atoms, 64 k-points, further k-points of its own for the field's response, spin-polarised): 5.9 min on 16 vCPUs (Intel Xeon).", "PBEsol+U single point with Berry-phase polarisation (28 atoms, 144 k-points, spin-polarised): 82 s on 4 vCPUs (Intel Xeon).", "PBEsol+U single point with Berry-phase polarisation, 4 runs (28 atoms, 144 k-points, spin-polarised): 21 to 66 s each on 16 vCPUs (Intel Xeon), summing to 2.9 min.", "Together these used 18 vCPU-hours."]}}